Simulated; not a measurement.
{"formula": "BaCa2RhO5", "space_group": "Immm", "property": "orbital make-up of the electronic states", "method": {"name": "r²SCAN, with Löwdin's projections of the states", "program": "our DFT code", "known_error": "In our tests on 61 crystals, our DFT code and VASP agreed within 0.05 eV on a centre and 1 point on a share nine times in ten, but another choice of orbitals often changes a share by 10 to 60% of itself, and typically moves a centre by 0.1 eV, or by 0.3 for an early metal's d and 0.7 for a metal's p."}, "notes": ["Our DFT code projects the states on free atoms' orbitals, made orthogonal by Löwdin's method, and our own script averages over energy, so counts and shares are approximate.", "A shell's centre is the mean energy of the middle 80% of its filled states, over all its element's atoms, and its marks are the means around their 10% and 90% points. Its count includes its share of the bonds, so a formally empty shell has one too.", "What a shell has below the lowest energy that is counted, as in the 2s bands of N, O and F, is left out, so its count can be short.", "Energies are from the valence-band top, and states are counted down to −12 eV, or −17 for Ba 5p. A shell may have gaps between its marks, so its centre is a mean and needn't be a level. Weight in a distant band can pull a mark far out, and the centre too.", "The shares of the highest filled and the lowest empty state are means over any states that are degenerate with them. Those within 0.3 eV can differ, since a flatter band nearby can outweigh that state.", "The rest of the states lies in shells that aren't named, such as most elements' outer s, or in no orbital, as between the atoms. Most metals' empty p shells aren't projected on, so their neighbours' counts and shares take in part of that weight.", "The empty d shells of Ba and Ca are projected on for the shares, and not for the counts.", "The d shells of Ba and Ca are wide enough to take in part of the neighbours' states, so their weight in the filled states can be too high.", "These states are calculated without spin–orbit coupling, which would split Ba 5p.", "The remaining notes are on the crystal's structure and ground state.", "r²SCAN can choose the wrong magnetic order, or give one to a crystal that really has none."], "caution": "The crystal's structure or ground state is in some doubt; see the notes after the results.", "structure": {"cell": {"a": 3.774, "b": 5.823, "c": 11.277}, "sites": [["Ba", "2a", 0, 0, 0], ["Ca", "4j", 0.5, 0, 0.2862], ["Rh", "2c", 0.5, 0.5, 0], ["O", "2d", 0.5, 0, 0.5], ["O", "8l", 0, 0.2344, 0.3648]], "relaxed_in": "r²SCAN", "starting_structure": "a calculated one, made by putting other elements into a structure from the Materials Project or the Crystallography Open Database and relaxing it with the learned potential PET-OMat"}, "values": {"filled_shells": {"Ba 5p": {"electrons_per_atom": 5.9, "centre_eV": -11.64, "lower_mark_eV": -11.8, "upper_mark_eV": -10.7}, "Rh 4d": {"electrons_per_atom": 7.0, "centre_eV": -3.5, "lower_mark_eV": -6.5, "upper_mark_eV": -0.3}, "O 2p": {"electrons_per_atom": 5.2, "centre_eV": -2.7, "lower_mark_eV": -5.5, "upper_mark_eV": -0.9}}, "shares_within_0.3_eV_of_the_valence_band_top_percent": {"Rh 4d": 48, "O 2p": 46, "Ca 3d": 2, "Ba 5d": 1, "the rest": 3}, "shares_within_0.3_eV_of_the_conduction_band_bottom_percent": {"Rh 4d": 57, "O 2p": 37, "Ca 3d": 2, "Ba 5d": 2, "the rest": 3}, "shares_of_the_highest_filled_state_percent": {"Rh 4d": 50, "O 2p": 46, "Ca 3d": 2, "the rest": 2}, "shares_of_the_lowest_empty_state_percent": {"Rh 4d": 59, "O 2p": 34, "Ba 5d": 4, "Ca 3d": 2, "the rest": 2}}, "ground_state": {"method": "r²SCAN", "program": "our DFT code", "energy_above_hull_meV_per_atom": 17, "magnetic_order": "antiferromagnetic"}, "notes_on_the_results": {"notes": ["The highest energy at which Ba 5p holds most of the states is −11.16 eV, and the next band begins 2.55 eV above that.", "The remaining notes are on the crystal's structure and ground state.", "In its magnetic order, a distortion shifts atoms by up to 0.02 Å, which is averaged out in the structure that is given.", "Without a U, the gap in r²SCAN of a compound with moments on an open d shell can be several times too narrow.", "The ground state leaves out spin–orbit coupling, which is strong on Rh, and can change or remove the moments, and with them the order and any gap."]}, "run_times": {"this_property": ["Our DFT code, r²SCAN single point with density of states, 2 runs (36 atoms, 6×6×6 k-mesh, 11×11×11 k-mesh for the density of states, spin-polarised): 8.5 to 11 min each on 16 vCPUs (AMD EPYC).", "Of these, the runs added for the analysis of the shells (methods run: r²SCAN) used 2.3 vCPU-hours.", "Of these, the runs added for the analysis of the band edges (methods run: r²SCAN) used 2.8 vCPU-hours.", "A calculation may also rest on runs that weren't added for it."]}}